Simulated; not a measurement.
{"formula": "La5Cu2Sb", "space_group": "I4/mcm", "property": "Bader charges", "method": {"name": "r²SCAN, with Bader's analysis of the density", "program": "our DFT code", "known_error": "In our tests on over 100 crystals, our DFT code's and VASP's mean charges of an element differed by 0.01 e in the median, and by about 0.3 e at most, in perchlorates, where our DFT code's match a calculation with all the electrons."}, "notes": ["Sites are numbered by element in the order of the structure's list, and are given only where an element's atoms differ by 0.05 e or more.", "A Bader charge is not an oxidation state: in a salt it's usually smaller, and in an alloy it also counts how the atoms share the space.", "Our own script averages the atoms' charges, and gives any maximum of the density on a bond between two like atoms of a non-metal or metalloid to those atoms.", "Electrons between the atoms, as in an electride, count as an atom's unless the density has a maximum there.", "The values leave out spin–orbit coupling."], "caution": "The crystal's structure or ground state is in some doubt; see the notes after the results.", "structure": {"cell": {"a": 8.401, "c": 13.328}, "sites": [["La", "4c", 0, 0, 0], ["La", "16l", 0.1536, 0.6536, 0.1413], ["Cu", "8h", 0.3661, 0.8661, 0], ["Sb", "4a", 0, 0, 0.25]], "relaxed_in": "r²SCAN", "starting_structure": "a calculated one from the Alexandria database"}, "values": {"mean_charges_e": {"La": 0.96, "Cu": -1.47, "Sb": -1.84}, "charges_of_unlike_sites_e": {"La1": 1.02, "La2": 0.94}, "mean_basin_volumes_Å3": {"La": 27.9, "Cu": 27.0, "Sb": 41.5}}, "ground_state": {"method": "r²SCAN", "program": "our DFT code", "energy_above_hull_meV_per_atom": 44, "magnetic_order": "ferromagnetic", "kind_of_order_is_decided_in_this_method": false}, "notes_on_the_results": {"notes": ["The remaining notes are on the crystal's structure and ground state.", "The magnetic order is undecided, since a rougher run with opposed spins, which are slight within the atomic spheres, ended near or below parallel spins and wasn't followed up. DFT often gives a metal weak moments that the real one lacks, so this one's may not be real."]}, "run_times": {"this_property": ["Our DFT code, r²SCAN single point with Bader charges, 2 runs (16 atoms, 200 k-points, spin-polarised): 79 s to 2.0 min each on 16 vCPUs."]}}